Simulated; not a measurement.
{"material": "amorphous Mg₀.₈Ga₀.₂O₁.₁ on monolayer WSe₂", "family": "amorphous insulators on monolayer channels", "design": {"channel": "WSe2", "host": "Mg", "guest": "Ga", "share": 0.2, "nitrogen": 0}, "what": "one periodic stack of amorphous Mg₀.₈Ga₀.₂O₁.₁ and monolayer WSe₂, with two interfaces", "formula": "Ga14Mg56W12H8O81Se24", "method": "A stack is periodic, with one perfect trigonal prismatic sheet of 12 formula units between the two faces of a film of the insulator. The film was melted and quenched alone by the learned potential PET-MAD, with every mass set to 25 u, and four hydrogens on each face, which extra anions balance (two H₂O in an oxide). Restraints kept it within 21 Å, the anions apart, and each hydrogen on an anion near its face. That potential, with D3's dispersion, laid the sheet on the film and set the stack's height. Then r²SCAN+rVV10 relaxed its atoms for up to about eight steps at Γ, and r²SCAN at one other k-point lined up the sheet and the film's middle by the potentials at their atoms. The insulator's edges are medians over 6 cells of the glass alone, which PET-MAD quenched and r²SCAN relaxed. They are from PBE0 with 1/ε∞ of exact exchange, in one snapshot of PET-MAD's zero-point and 300 K vibrations. The sheet is cut from the 2H crystal, as r²SCAN+rVV10 relaxes that. Its edges are the free sheet's in HSE06, each moved as spin–orbit coupling moves r²SCAN's. The code is our DFT code, but for the crystal, the spin–orbit shifts and the glass's ε∞, which are VASP's.", "check_against_measurements": {"summary": "This method failed its check, against 20 barriers for holes by photoemission on MoS₂ and WS₂ of one or more layers. A change of insulator was 1.31 eV off (root mean square), where 0.5 was allowed and predicting no change gives 1.28. The values were 1.0 eV off, and the worst, one each of TiO₂ and ZnO, 2.5 eV. Three changes of channel on silica were 0.95 eV off, against 0.57. Six conduction edges by internal photoemission were from 0.4 eV too low to 1.4 eV too high. These figures are from before hydrogen was tethered to the anions in the melt. The channel's gap, which the barrier for electrons subtracts, is unchecked, as are the density, the permittivity and the bonds.", "properties": {}}, "caveats": ["The barriers rest on the dipoles of the film's faces, which the potential and the assumed amount of hydrogen set, and the standard errors leave that out. The potential feels no long-range field, and nothing keeps a film unpolarised. So a stack's barriers are for the film's middle, between faces whose own can differ by 2 eV. An insulator that is grown on a sheet may meet it quite differently, and its screening of the sheet's gap isn't included.", "A stack has a gap if r²SCAN gives it over 0.3 eV at its one k-point. The others are averaged in, and the mean is unsound if they are the majority.", "By our own rule, a cell is partly crystallised if its cations' strongest Bragg peak is over half a perfect crystal's. Glassy ones have 0.15 to 0.4 of it, and some lie between.", "The hybrid's gaps of these glasses can miss those of real films by about 2 eV either way. Silica's is 9.9 eV against a measured 8.9 (Afanas'ev and Stesmans, 2000).", "The quick quench leaves defects in some films, such as molecules of water, or silicon with under four anions."], "this_stack": {"electron_barrier_ev": 1.507, "hole_barrier_ev": 2.068, "r2scan_gap_at_one_k_point_ev": 1.63}, "mean_of_all_stacks": {"electron_barrier_ev": 1.534, "hole_barrier_ev": 2.04, "percent_with_a_gap": 100.0}, "partly_crystallised": false, "strongest_bragg_peak_of_the_cations": 0.222, "closest_pair_across_without_hydrogen": {"atoms": "Se–O", "angstrom": 3.08}, "hydrogens_on_no_anion": 0, "oxygens_with_two_or_more_hydrogens": 0, "quench_ps": 15.6, "structure_from_learned_potential": {"lattice_angstrom": [[11.424, 0.0, 0.0], [-5.712, 9.894, 0.0], [0.0, 0.0, 25.639]], "sites_fractional": [["W", 0.1503, 0.6497, 0.0684], ["Se", 0.8184, 0.3177, 0.0018], ["Se", 0.8196, 0.3183, 0.1314], ["W", 0.3168, 0.9837, 0.0682], ["Se", 0.9859, 0.651, 0.0024], ["Se", 0.9832, 0.6504, 0.1325], ["W", 0.152, 0.1506, 0.0668], ["Se", 0.8184, 0.8176, 0.0022], ["Se", 0.8174, 0.8173, 0.1321], ["W", 0.3181, 0.4844, 0.0676], ["Se", 0.985, 0.1508, 0.002], ["Se", 0.9854, 0.1511, 0.1306], ["W", 0.486, 0.8179, 0.0683], ["Se", 0.1527, 0.4857, 0.0024], ["Se", 0.1512, 0.483, 0.1327], ["W", 0.485, 0.3184, 0.0669], ["Se", 0.1518, 0.9831, 0.0021], ["Se", 0.1487, 0.983, 0.1319], ["W", 0.6515, 0.6511, 0.0672], ["Se", 0.3183, 0.3181, 0.0024], ["Se", 0.3183, 0.317, 0.132], ["W", 0.8175, 0.9838, 0.067], ["Se", 0.4845, 0.6516, 0.0029], ["Se", 0.4853, 0.6503, 0.1326], ["W", 0.6532, 0.1507, 0.067], ["Se", 0.3176, 0.8167, 0.0051], ["Se", 0.3181, 0.8178, 0.1332], ["W", 0.8185, 0.4845, 0.0669], ["Se", 0.4836, 0.1489, 0.0032], ["Se", 0.4873, 0.1527, 0.131], ["W", 0.984, 0.8167, 0.0671], ["Se", 0.6516, 0.4845, 0.0021], ["Se", 0.6515, 0.4843, 0.1319], ["W", 0.9858, 0.3187, 0.0667], ["Se", 0.6505, 0.983, 0.0023], ["Se", 0.6529, 0.9854, 0.1326], ["Mg", 0.214, 0.5813, 0.3436], ["O", 0.9768, 0.389, 0.6377], ["Mg", 0.408, 0.7069, 0.4319], ["O", 0.4747, 0.5867, 0.4138], ["Mg", 0.8075, 0.8026, 0.8402], ["Mg", 0.6308, 0.7987, 0.3429], ["Ga", 0.1226, 0.8794, 0.6883], ["O", 0.543, 0.1811, 0.4046], ["O", 0.0653, 0.9938, 0.6603], ["Mg", 0.6556, 0.3652, 0.5829], ["O", 0.4938, 0.0254, 0.3073], ["Ga", 0.1514, 0.5332, 0.6439], ["O", 0.0067, 0.9063, 0.853], ["O", 0.6547, 0.6447, 0.3279], ["Mg", 0.3684, 0.5955, 0.5581], ["Mg", 0.0291, 0.7823, 0.8031], ["Ga", 0.0593, 0.5256, 0.7656], ["O", 0.3279, 0.2876, 0.4137], ["Mg", 0.6806, 0.67, 0.5502], ["O", 0.7817, 0.1883, 0.4466], ["O", 0.2073, 0.5699, 0.4252], ["O", 0.8384, 0.2768, 0.3374], ["Mg", 0.249, 0.2386, 0.3459], ["O", 0.838, 0.6853, 0.7895], ["O", 0.0997, 0.2754, 0.462], ["O", 0.051, 0.6911, 0.5057], ["Mg", 0.6366, 0.4612, 0.3218], ["O", 0.7201, 0.9643, 0.3024], ["O", 0.9432, 0.1889, 0.2532], ["O", 0.3551, 0.6054, 0.805], ["O", 0.2007, 0.9537, 0.5593], ["O", 0.3593, 0.1977, 0.5016], ["Mg", 0.0534, 0.7135, 0.5841], ["O", 0.9109, 0.472, 0.4298], ["O", 0.5489, 0.4704, 0.7966], ["O", 0.7728, 0.1347, 0.7478], ["O", 0.1921, 0.5726, 0.7127], ["Mg", 0.6079, 0.9331, 0.7607], ["Mg", 0.3695, 0.0579, 0.7556], ["O", 0.4924, 0.8067, 0.6984], ["Mg", 0.5223, 0.8772, 0.5341], ["O", 0.4227, 0.4861, 0.6978], ["Mg", 0.8406, 0.5079, 0.6677], ["Mg", 0.8659, 0.4083, 0.2813], ["O", 0.6814, 0.4644, 0.3976], ["Mg", 0.7108, 0.9917, 0.4329], ["O", 0.8584, 0.5176, 0.5833], ["O", 0.2286, 0.7632, 0.3357], ["Ga", 0.5023, 0.3854, 0.7306], ["Mg", 0.2602, 0.3462, 0.6589], ["O", 0.7069, 0.2919, 0.6594], ["O", 0.3577, 0.3964, 0.8699], ["O", 0.7671, 0.8642, 0.4056], ["O", 0.5812, 0.4858, 0.5844], ["O", 0.9691, 0.7824, 0.3676], ["O", 0.5946, 0.2811, 0.7627], ["O", 0.7692, 0.0315, 0.6327], ["Mg", 0.3176, 0.7613, 0.8177], ["O", 0.5128, 0.8987, 0.4061], ["O", 0.354, 0.8603, 0.8834], ["Mg", 0.9656, 0.9516, 0.3875], ["Mg", 0.4651, 0.3083, 0.8434], ["O", 0.4537, 0.9543, 0.7891], ["Mg", 0.1704, 0.8759, 0.3691], ["O", 0.8639, 0.8565, 0.5646], ["O", 0.9808, 0.7263, 0.6576], ["O", 0.3291, 0.1135, 0.8292], ["O", 0.0516, 0.4486, 0.522], ["O", 0.5151, 0.9288, 0.6059], ["Ga", 0.3803, 0.0765, 0.5406], ["Mg", 0.1392, 0.9907, 0.2676], ["Mg", 0.8297, 0.5363, 0.4869], ["Mg", 0.7444, 0.3081, 0.397], ["O", 0.4443, 0.342, 0.3136], ["Mg", 0.7378, 0.4911, 0.7763], ["O", 0.1381, 0.9485, 0.7572], ["O", 0.0187, 0.1669, 0.5752], ["O", 0.3091, 0.9626, 0.681], ["Mg", 0.718, 0.705, 0.74], ["O", 0.1205, 0.1848, 0.797], ["Mg", 0.3609, 0.8363, 0.6522], ["O", 0.5494, 0.7114, 0.5885], ["Mg", 0.8487, 0.7268, 0.303], ["Mg", 0.2866, 0.428, 0.4362], ["O", 0.6881, 0.2681, 0.2544], ["O", 0.3521, 0.2148, 0.7159], ["Ga", 0.9178, 0.3956, 0.5719], ["Ga", 0.1477, 0.0551, 0.8266], ["Mg", 0.3801, 0.6206, 0.729], ["Mg", 0.8889, 0.8392, 0.6381], ["O", 0.2023, 0.6961, 0.6136], ["Mg", 0.9806, 0.3473, 0.4499], ["Mg", 0.1445, 0.1217, 0.7233], ["O", 0.6763, 0.5195, 0.7011], ["Mg", 0.6466, 0.1214, 0.6184], ["O", 0.0169, 0.1161, 0.3424], ["O", 0.1266, 0.6878, 0.7985], ["O", 0.2258, 0.0494, 0.3346], ["O", 0.2248, 0.4079, 0.3429], ["O", 0.0351, 0.9751, 0.4602], ["Mg", 0.5014, 0.3125, 0.4375], ["O", 0.0832, 0.2418, 0.6976], ["Mg", 0.0265, 0.2958, 0.3218], ["Mg", 0.8339, 0.0223, 0.5611], ["Mg", 0.6641, 0.6323, 0.414], ["Mg", 0.1883, 0.1648, 0.4599], ["Mg", 0.4179, 0.1506, 0.3048], ["Mg", 0.9517, 0.198, 0.6432], ["Mg", 0.1263, 0.882, 0.4875], ["O", 0.2437, 0.4657, 0.609], ["O", 0.2649, 0.9177, 0.4364], ["O", 0.7049, 0.9299, 0.5048], ["O", 0.2898, 0.2333, 0.6089], ["Mg", 0.3719, 0.1463, 0.6475], ["O", 0.6599, 0.6858, 0.8865], ["Ga", 0.6172, 0.8527, 0.6413], ["O", 0.4287, 0.7025, 0.3277], ["Mg", 0.1413, 0.336, 0.5373], ["O", 0.8778, 0.4556, 0.7409], ["Mg", 0.4485, 0.0422, 0.8567], ["Mg", 0.8416, 0.8611, 0.4831], ["Mg", 0.4066, 0.3493, 0.5518], ["O", 0.0532, 0.3867, 0.8015], ["O", 0.8315, 0.5472, 0.3034], ["Mg", 0.6907, 0.12, 0.2966], ["Ga", 0.8956, 0.0238, 0.2878], ["O", 0.5597, 0.2308, 0.8818], ["O", 0.7139, 0.7673, 0.6702], ["Ga", 0.6779, 0.2007, 0.4982], ["O", 0.6607, 0.3515, 0.5024], ["Mg", 0.2232, 0.4019, 0.8203], ["Ga", 0.4109, 0.8539, 0.3278], ["O", 0.505, 0.0372, 0.5022], ["Mg", 0.12, 0.0702, 0.5882], ["Mg", 0.8906, 0.5853, 0.3779], ["O", 0.0639, 0.4788, 0.2861], ["O", 0.775, 0.2221, 0.5595], ["O", 0.9439, 0.9011, 0.2653], ["Mg", 0.9756, 0.2206, 0.7629], ["O", 0.3339, 0.4442, 0.5143], ["Mg", 0.4325, 0.5169, 0.3381], ["O", 0.3516, 0.719, 0.507], ["O", 0.3125, 0.0928, 0.2375], ["O", 0.5018, 0.1717, 0.5933], ["O", 0.7556, 0.6619, 0.4828], ["Ga", 0.1626, 0.6244, 0.4869], ["Mg", 0.5207, 0.6145, 0.8322], ["Ga", 0.4454, 0.0108, 0.4288], ["Ga", 0.7306, 0.2649, 0.7292], ["O", 0.663, 0.7993, 0.7909], ["Mg", 0.5746, 0.5771, 0.6473], ["H", 0.6492, 0.2569, 0.2203], ["H", 0.9692, 0.1961, 0.217], ["H", 0.1172, 0.5028, 0.2547], ["H", 0.3511, 0.1028, 0.2036], ["H", 0.6624, 0.6419, 0.9179], ["H", 0.6375, 0.2686, 0.9038], ["H", 0.3151, 0.8262, 0.917], ["H", 0.3348, 0.3857, 0.9065]]}, "structure_after_r2scan": {"lattice_angstrom": [[11.424, 0.0, 0.0], [-5.712, 9.894, 0.0], [0.0, 0.0, 25.639]], "sites_fractional": [["W", 0.1367, 0.5684, 0.0707], ["Se", 0.804, 0.2355, 0.0046], ["Se", 0.8043, 0.2351, 0.135], ["W", 0.3036, 0.9019, 0.0706], ["Se", 0.9709, 0.5689, 0.0052], ["Se", 0.9697, 0.5679, 0.1359], ["W", 0.1382, 0.069, 0.0698], ["Se", 0.8054, 0.7358, 0.0054], ["Se", 0.8037, 0.7355, 0.1356], ["W", 0.3044, 0.4021, 0.0697], ["Se", 0.9707, 0.0684, 0.0047], ["Se", 0.9712, 0.0684, 0.1346], ["W", 0.4715, 0.736, 0.0704], ["Se", 0.1374, 0.4027, 0.0049], ["Se", 0.138, 0.4015, 0.1352], ["W", 0.4702, 0.2356, 0.0698], ["Se", 0.1374, 0.9014, 0.005], ["Se", 0.1367, 0.9022, 0.1355], ["W", 0.6375, 0.5693, 0.0702], ["Se", 0.3042, 0.2353, 0.0043], ["Se", 0.3042, 0.2363, 0.1351], ["W", 0.8036, 0.9018, 0.0701], ["Se", 0.4711, 0.5698, 0.0049], ["Se", 0.4705, 0.5685, 0.1354], ["W", 0.6381, 0.0682, 0.0698], ["Se", 0.3035, 0.7344, 0.006], ["Se", 0.3043, 0.7354, 0.1358], ["W", 0.8038, 0.4018, 0.0701], ["Se", 0.4702, 0.0681, 0.0051], ["Se", 0.4725, 0.0695, 0.1346], ["W", 0.9708, 0.7352, 0.0705], ["Se", 0.6374, 0.4028, 0.005], ["Se", 0.6367, 0.4022, 0.135], ["W", 0.9708, 0.2354, 0.0697], ["Se", 0.6373, 0.9015, 0.0045], ["Se", 0.638, 0.9025, 0.1357], ["Mg", 0.2154, 0.6004, 0.3423], ["O", 0.978, 0.4093, 0.6376], ["Mg", 0.4112, 0.7267, 0.4317], ["O", 0.4761, 0.6066, 0.4114], ["Mg", 0.8111, 0.8249, 0.8398], ["Mg", 0.6357, 0.8201, 0.3385], ["Ga", 0.1262, 0.8992, 0.6874], ["O", 0.5407, 0.1975, 0.4004], ["O", 0.0689, 0.0142, 0.6601], ["Mg", 0.6595, 0.3858, 0.58], ["O", 0.494, 0.0395, 0.3027], ["Ga", 0.153, 0.5533, 0.6442], ["O", 0.0096, 0.9261, 0.8537], ["O", 0.6562, 0.6635, 0.3244], ["Mg", 0.3706, 0.6148, 0.5578], ["Mg", 0.032, 0.8012, 0.8035], ["Ga", 0.0639, 0.5453, 0.7661], ["O", 0.3302, 0.3072, 0.4123], ["Mg", 0.6836, 0.689, 0.5489], ["O", 0.7819, 0.2071, 0.4451], ["O", 0.2109, 0.5906, 0.424], ["O", 0.8403, 0.293, 0.3353], ["Mg", 0.2516, 0.2581, 0.3444], ["O", 0.8409, 0.7063, 0.7899], ["O", 0.1016, 0.2951, 0.4609], ["O", 0.0529, 0.7106, 0.5048], ["Mg", 0.637, 0.4789, 0.3187], ["O", 0.7275, 0.9855, 0.2972], ["O", 0.9578, 0.2116, 0.2487], ["O", 0.3585, 0.624, 0.8059], ["O", 0.2032, 0.9721, 0.5591], ["O", 0.3598, 0.2152, 0.5014], ["Mg", 0.0586, 0.7367, 0.5833], ["O", 0.9132, 0.4916, 0.4276], ["O", 0.5507, 0.4919, 0.7976], ["O", 0.7763, 0.154, 0.7489], ["O", 0.1958, 0.5932, 0.7131], ["Mg", 0.6108, 0.9528, 0.7608], ["Mg", 0.3655, 0.0688, 0.7565], ["O", 0.4968, 0.8275, 0.6982], ["Mg", 0.526, 0.8961, 0.5341], ["O", 0.4263, 0.5069, 0.6981], ["Mg", 0.8427, 0.525, 0.6675], ["Mg", 0.8676, 0.426, 0.2798], ["O", 0.682, 0.4821, 0.3943], ["Mg", 0.7123, 0.0105, 0.4313], ["O", 0.8604, 0.5372, 0.5824], ["O", 0.2308, 0.7828, 0.3346], ["Ga", 0.5066, 0.4073, 0.7317], ["Mg", 0.2644, 0.3693, 0.6583], ["O", 0.7046, 0.3072, 0.6617], ["O", 0.3568, 0.4055, 0.8703], ["O", 0.7682, 0.8838, 0.4027], ["O", 0.5847, 0.5057, 0.5836], ["O", 0.9702, 0.8014, 0.3647], ["O", 0.6053, 0.3076, 0.7676], ["O", 0.7742, 0.0509, 0.6317], ["Mg", 0.3202, 0.7781, 0.8198], ["O", 0.513, 0.9176, 0.4034], ["O", 0.3589, 0.8762, 0.8869], ["Mg", 0.9667, 0.9707, 0.3851], ["Mg", 0.4701, 0.3235, 0.8424], ["O", 0.4543, 0.9699, 0.7906], ["Mg", 0.1712, 0.8931, 0.3693], ["O", 0.866, 0.8725, 0.5632], ["O", 0.984, 0.746, 0.6572], ["O", 0.3303, 0.1279, 0.8299], ["O", 0.0544, 0.4694, 0.5207], ["O", 0.5191, 0.9503, 0.6054], ["Ga", 0.3837, 0.095, 0.5402], ["Mg", 0.1444, 0.0018, 0.2682], ["Mg", 0.8349, 0.5576, 0.4855], ["Mg", 0.7447, 0.3263, 0.3955], ["O", 0.4443, 0.3581, 0.3098], ["Mg", 0.7435, 0.5126, 0.7766], ["O", 0.1409, 0.9665, 0.7569], ["O", 0.0246, 0.1864, 0.5749], ["O", 0.3132, 0.9833, 0.6807], ["Mg", 0.7213, 0.7248, 0.7395], ["O", 0.124, 0.203, 0.796], ["Mg", 0.3649, 0.857, 0.6515], ["O", 0.5527, 0.7325, 0.5873], ["Mg", 0.8507, 0.7454, 0.2997], ["Mg", 0.2896, 0.448, 0.4351], ["O", 0.6889, 0.2861, 0.2539], ["O", 0.3602, 0.2342, 0.718], ["Ga", 0.9227, 0.4179, 0.5713], ["Ga", 0.1501, 0.0736, 0.826], ["Mg", 0.384, 0.6422, 0.7293], ["Mg", 0.8926, 0.8594, 0.6371], ["O", 0.2046, 0.7163, 0.6137], ["Mg", 0.9818, 0.3664, 0.4488], ["Mg", 0.1501, 0.1429, 0.7226], ["O", 0.6794, 0.5391, 0.7017], ["Mg", 0.6517, 0.142, 0.6184], ["O", 0.0213, 0.1343, 0.3395], ["O", 0.1292, 0.7058, 0.8007], ["O", 0.2296, 0.0678, 0.3345], ["O", 0.2274, 0.4275, 0.3407], ["O", 0.0373, 0.9932, 0.4577], ["Mg", 0.5035, 0.3307, 0.4355], ["O", 0.0877, 0.2632, 0.6971], ["Mg", 0.0297, 0.3139, 0.3199], ["Mg", 0.8398, 0.0398, 0.5602], ["Mg", 0.6652, 0.6511, 0.4114], ["Mg", 0.1904, 0.1841, 0.4589], ["Mg", 0.4205, 0.1672, 0.3055], ["Mg", 0.9558, 0.2184, 0.6425], ["Mg", 0.1289, 0.9023, 0.4872], ["O", 0.2444, 0.4855, 0.6085], ["O", 0.2663, 0.9341, 0.4362], ["O", 0.7085, 0.9505, 0.5035], ["O", 0.2986, 0.2554, 0.6106], ["Mg", 0.3858, 0.1717, 0.6487], ["O", 0.6631, 0.7139, 0.8875], ["Ga", 0.621, 0.8729, 0.6407], ["O", 0.4329, 0.7224, 0.3234], ["Mg", 0.1427, 0.3559, 0.5361], ["O", 0.8835, 0.4765, 0.7411], ["Mg", 0.4479, 0.0572, 0.8582], ["Mg", 0.8436, 0.8793, 0.4809], ["Mg", 0.4092, 0.3686, 0.5513], ["O", 0.0585, 0.4063, 0.802], ["O", 0.8332, 0.5658, 0.3003], ["Mg", 0.6903, 0.1365, 0.2957], ["Ga", 0.9038, 0.0451, 0.2835], ["O", 0.5546, 0.2423, 0.8864], ["O", 0.7174, 0.7867, 0.6695], ["Ga", 0.6814, 0.2192, 0.4982], ["O", 0.6643, 0.3705, 0.4995], ["Mg", 0.2284, 0.4191, 0.82], ["Ga", 0.4134, 0.8721, 0.3281], ["O", 0.508, 0.0566, 0.5008], ["Mg", 0.1298, 0.0943, 0.5891], ["Mg", 0.8915, 0.6034, 0.3751], ["O", 0.0652, 0.4977, 0.2846], ["O", 0.7784, 0.2448, 0.5594], ["O", 0.95, 0.9198, 0.2612], ["Mg", 0.9795, 0.2408, 0.7627], ["O", 0.3358, 0.4635, 0.5138], ["Mg", 0.4339, 0.5386, 0.3355], ["O", 0.3545, 0.7389, 0.5065], ["O", 0.3175, 0.0903, 0.2338], ["O", 0.5074, 0.1923, 0.5918], ["O", 0.7566, 0.68, 0.4805], ["Ga", 0.1657, 0.6449, 0.4857], ["Mg", 0.5269, 0.6382, 0.8319], ["Ga", 0.447, 0.03, 0.4283], ["Ga", 0.7341, 0.2851, 0.7313], ["O", 0.6663, 0.8193, 0.7905], ["Mg", 0.5786, 0.5965, 0.647], ["H", 0.6391, 0.2785, 0.2227], ["H", 0.0099, 0.23, 0.2172], ["H", 0.1195, 0.5224, 0.2535], ["H", 0.3569, 0.0378, 0.2218], ["H", 0.6665, 0.6683, 0.9182], ["H", 0.6438, 0.2848, 0.9009], ["H", 0.3132, 0.8398, 0.9192], ["H", 0.3293, 0.3892, 0.9063]]}, "definitions": "The barrier for holes is the channel's valence edge less the insulator's, and that for electrons is the insulator's conduction edge less the channel's. By our own rule, the glass's valence edge passes over one filled level for every 20 anions, which in oxides usually puts it 0.2 to 0.7 eV under the highest, and with nitrogen can put it further. Its conduction edge passes over up to as many empty levels that are spread over fewer than ten atoms.", "run_times": ["r²SCAN and HSE06 on the channel in our DFT code, 2 runs (3 to 12 atoms): 24 to 45 s each on 16 vCPUs (AMD EPYC, Intel Xeon).", "melt, quench and vibrations of the glass with PET-MAD, 6 runs (126 atoms): 2,726 to 3,379 s each on 4 vCPUs (AMD EPYC).", "r²SCAN relaxation of the glass in our DFT code, 6 runs (126 atoms): 96 to 227 s each on 16 vCPUs (AMD EPYC).", "levels of the glass in our DFT code, once with HSE06 and twice with dielectric-dependent PBE0, 6 runs (126 atoms): 321 to 551 s each on 16 vCPUs (AMD EPYC).", "melt and quench of the film with PET-MAD, 16 runs (159 atoms): 1,903 to 3,832 s each on 4 vCPUs (AMD EPYC).", "relaxation of the sheet on the film with PET-MAD and D3, 16 runs (195 atoms): 452 to 760 s each on 4 vCPUs (AMD EPYC).", "r²SCAN+rVV10 relaxation of the stack in our DFT code, 16 runs (195 atoms): 82 to 324 s each on 16 vCPUs (AMD EPYC, Intel Xeon)."]}